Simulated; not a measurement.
{"formula": "BiSn2S4", "space_group": "R-3m", "property": "Mössbauer parameters", "of": {"nucleus": "119Sn"}, "method": {"name": "r²SCAN+rVV10", "program": "dft", "known_error": "In our tests its isomer shifts missed 27 measured ones by 0.12 mm/s on average, and its splittings were typically a quarter off, and too large for tin(II)."}, "notes": ["The parameters are for atoms at rest. Velocities are for the γ ray of 23.87 keV. The splitting has the sign of eQVzz, for the excited level's tabulated quadrupole moment Q of −132 mb (Stone, IAEA, INDC(NDS)-0833, 2021).", "The isomer shift is against CaSnO₃ or SnO₂, from the density at the nucleus by a straight line that is fitted to the measured shifts of 27 sites. How well it ranks similar crystals hasn't been tested.", "Spin–orbit coupling is left out, which can move the gradients at and beside Bi and Sn. In our tests it moved some heavy elements' by next to nothing, and Bi's in Bi₂Se₃ by over half."], "values": {"sites": {"Sn": {"isomer_shift_mm_per_s": 3.05, "quadrupole_splitting_mm_per_s": 0.16, "Vzz_1e21_V_per_m2": -1.88, "asymmetry": 0, "Vzz_axis": "along c"}}}, "structure": {"cell": {"a": 3.945, "c": 38.347}, "sites": [["Bi", "3a", 0, 0, 0], ["Sn", "6c", 0, 0, 0.2368], ["S", "6c", 0, 0, 0.1309], ["S", "6c", 0, 0, 0.3769]], "relaxed_in": "r²SCAN+rVV10", "starting_structure": "a calculated one from the Alexandria database"}, "ground_state": {"method": "r²SCAN+rVV10", "program": "dft", "energy_above_hull_meV_per_atom": 112, "magnetic_order": "none"}, "notes_on_the_results": {"notes": ["By Löwdin's projections, Sn's valence shell holds 1.70 s and 1.80 p electrons, of which the p orbital along the axis of Vzz holds 0.64 electrons, and the two across it 0.58 each on average. These counts move charge from anions to cations, so they compare only between sites with like neighbours, and to about 0.03 electron. In our tests an imbalance of under 0.2 electron followed the gradient poorly. In a few test crystals an s electron was worth about +3.6 mm/s of shift, and a p electron −0.4."]}, "run_times": {"this_property": ["r²SCAN+rVV10 single point with electric field gradients, 2 runs (7 atoms): 9 s (1,024 k-points) and 12 s (2,646 k-points) on 16 vCPUs (AMD EPYC).", "r²SCAN+rVV10 single point (7 atoms, 675 k-points): 20 s on 4 vCPUs (AMD EPYC).", "Together these used 6.9 vCPU-minutes."]}}